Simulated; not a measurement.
{"formula": "La2PdGa4Al3", "space_group": "P-4m2", "property": "plasma frequency and Fermi velocity", "method": {"name": "r²SCAN", "program": "The DFT code and BoltzTraP2 26.3.1", "known_error": "In our tests on 28 metals, its plasma frequencies missed the measured ones by 13% in the median and were mostly too high, most of all in the magnets Fe and FeSn, at 1.7 and 2.6 times the measured."}, "notes": ["BoltzTraP2 interpolated the bands from 1650 irreducible k-points. The sums over the Fermi surface are at 300 K, without spin–orbit coupling. The plasma frequency is Drude's, unscreened. All electrons are taken to have one mean free path λ, which isn't calculated. Correlations that make electrons heavier are left out."], "values": {"plasma_frequency_eV": 3.35, "rms_fermi_velocity_1e5_m_per_s": 5.12, "resistivity_times_mean_free_path_1e-16_ohm_m2": 24.5, "lowest_plasma_frequency_eV": 2.32, "highest_plasma_frequency_eV": 3.75, "resistivity_times_mean_free_path_along_best_axis_1e-16_ohm_m2": 20.1, "resistivity_times_mean_free_path_along_worst_axis_1e-16_ohm_m2": 43.2}, "structure": {"cell": {"a": 4.344, "c": 10.669}, "sites": [["La", "2g", 0, 0.5, 0.2515], ["Pd", "1a", 0, 0, 0], ["Ga", "1c", 0.5, 0.5, 0.5], ["Ga", "1d", 0, 0, 0.5], ["Ga", "2g", 0, 0.5, 0.8702], ["Al", "1b", 0.5, 0.5, 0], ["Al", "2g", 0, 0.5, 0.6342]], "relaxed_in": "r²SCAN", "starting_structure": "a calculated one from the Alexandria database"}, "ground_state": {"method": "r²SCAN", "program": "dft", "energy_above_hull_meV_per_atom": 106, "magnetic_order": "none"}, "notes_on_the_results": {"notes": ["The plasma frequency is 3.75 eV in the ab plane and 2.32 along c, with a root mean square of 3.35. On their own k-mesh, these sums have 0.33 states per eV and atom at the Fermi level.", "The resistivity times λ is 20.1 × 10⁻¹⁶ Ω m² in the ab plane and 43.2 along c, with a harmonic mean of 24.5."]}, "run_times": {"this_property": ["r²SCAN single point with band energies (10 atoms, 256 k-points, bands at 50 k-points): 14 s on 4 vCPUs (AMD EPYC).", "r²SCAN single point with band energies, 8 runs (10 atoms, 256 k-points): from 10 s (bands at 105 k-points) to 50 s (bands at 1,650 k-points) on 16 vCPUs (AMD EPYC), summing to 3.2 min.", "BoltzTraP2, band interpolation and Boltzmann transport, 5 runs (10 atoms, 5 bands): from 3 s (50 irreducible k-points) to 18 s (1,650 irreducible k-points) on 4 vCPUs (Intel Xeon), summing to 36 s.", "Together these used 54 vCPU-minutes."]}}